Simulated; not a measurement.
{"formula": "BaSrInSn", "space_group": "Amm2", "property": "relaxed structure and formation energy", "method": {"name": "r²SCAN", "program": "dft", "known_error": "On alloys and other crystals with few anions or none in our tests, it missed measured formation enthalpies by 0.05 eV per atom and volumes by 1.5% on average. Its competing phases and elements may have used any of our builds. Put on one zero, their energies agreed within 0.13 meV per atom in nine of ten, but about one magnetic run in fifty ended in another state."}, "notes": ["A learned potential took the relaxation's first steps, and DFT finished it. No distortion of lower symmetry was looked for, except any that an order of spins or orbitals brings, so the crystal may be unstable against one.", "The values with spin–orbit coupling rest on a further run, with no atom moved. All the others leave it out.", "The hull is built from a list of measured and predicted phases of these elements, in the same method. Most of those were relaxed by a learned potential and then loosely by DFT, which in a few left the potential's cell as it was.", "The states at the Fermi level are averaged over about 0.1 eV.", "Our list of phases has no other structure of this formula, so none was compared.", "r²SCAN puts grey tin, the reference for Sn, about 0.1 eV per atom too far below white tin, the metal (against the real difference in Mehl et al., arXiv:2010.07168). So a metal's formation energy can be about 0.1 eV too high for each Sn atom, as our fit to measured intermetallics also finds, with a wide scatter. That changes its energy above the hull only where elemental Sn is a competing phase."], "structure": {"cell": {"a": 4.743, "b": 5.057, "c": 12.803}, "sites": [["Ba", "2a", 0, 0, 0], ["Sr", "2b", 0.5, 0, 0.2776], ["In", "2b", 0.5, 0, 0.5762], ["Sn", "2a", 0, 0, 0.7171]], "relaxed_in": "r²SCAN", "before_relaxation": {"source": "a calculated one from the Alexandria database", "space_group": "Amm2", "cell": {"a": 4.769, "b": 5.064, "c": 12.826}, "sites": [["Ba", "2a", 0, 0, 0], ["Sr", "2b", 0.5, 0, 0.2779], ["In", "2b", 0.5, 0, 0.5751], ["Sn", "2a", 0, 0, 0.7181]]}}, "values": {"formation_energy_eV_per_atom": -0.71, "energy_above_hull_meV_per_atom": 33, "cohesive_energy_eV_per_atom": 3.08, "band_gap_eV": 0.0, "states_at_fermi_level_per_eV_per_atom": 0.42, "unenhanced_sommerfeld_coefficient_mJ_per_K2_per_mol_of_atoms": 1.0, "density_g_per_cm3": 4.96, "volume_Å3_per_atom": 38.39, "magnetic_order": "none", "formation_energy_with_spin_orbit_eV_per_atom": -0.714, "band_gap_with_spin_orbit_eV": 0.0, "states_at_fermi_level_with_spin_orbit_per_eV_per_atom": 0.43, "dimensions_of_bonding": 3, "is_polar": true, "nearest_neighbours_Å": {"In–Sn": 2.98, "Sr–Sn": 3.55, "Ba–In": 3.6}, "neighbours": {"Ba": "4 In at 3.60 Å, 3 Sn (1 at 3.62 and 2 at 3.76 Å) and 6 Sr (2 at 4.27 and 4 at 4.49 Å)", "Sr": "4 Sn at 3.55 Å, 3 In (2 at 3.61 and 1 at 3.82 Å) and 6 Ba (2 at 4.27 and 4 at 4.49 Å)", "In": "2 Sn at 2.98 Å (105° apart), 4 Ba at 3.60 Å and 3 Sr (2 at 3.61 and 1 at 3.82 Å)", "Sn": "2 In at 2.98 Å (105° apart), 4 Sr at 3.55 Å and 3 Ba (1 at 3.62 and 2 at 3.76 Å)"}, "lowest_mixture_of_other_formulas": [{"formula": "BaIn2", "space_group": "Imma", "share_of_atoms": 0.321, "formation_energy_eV_per_atom": -0.655, "structure_is_from": "the Materials Project"}, {"formula": "BaSrSn", "space_group": "Pnma", "share_of_atoms": 0.321, "formation_energy_eV_per_atom": -0.791, "structure_is_by_analogy": true}, {"formula": "Sr4InSn3", "space_group": "Pmm2", "share_of_atoms": 0.286, "formation_energy_eV_per_atom": -0.761, "structure_is_by_analogy": true}, {"formula": "BaSn", "space_group": "Cmcm", "share_of_atoms": 0.071, "formation_energy_eV_per_atom": -0.846, "structure_is_from": "the Materials Project"}], "energy_above_that_mixture_meV_per_atom": 33}, "notes_on_the_results": {"notes": ["The formation energy is relative to bcc Ba, fcc Sr (ferromagnetic in r²SCAN, unlike the real metal; the moments lower that metal by about 8 meV per Sr atom), tetragonal In and grey Sn.", "No moments survive from a start with parallel spins."]}, "run_times": {"relaxation_and_ground_state": ["The learned potential PET-MAD, first guess at the structure, which DFT may not use (4 atoms): 11 s on 4 vCPUs (AMD EPYC).", "r²SCAN single point, 3 runs (4 atoms): from 8 s (200 k-points, light settings) to 13 s (200 k-points, spin-polarised, light settings) on 4 vCPUs (AMD EPYC), summing to 33 s.", "r²SCAN relaxation (4 atoms, 256 k-points, 7 steps): 41 s on 4 vCPUs (Intel Xeon).", "r²SCAN relaxation (4 atoms, 1,408 k-points, 4 steps): 25 s on 16 vCPUs (AMD EPYC).", "r²SCAN single point with band energies (4 atoms, 270 k-points, bands at 250 k-points): 32 s on 4 vCPUs (Intel Xeon).", "r²SCAN single point with density of states (4 atoms, 864 k-points): 25 s on 4 vCPUs (AMD EPYC).", "r²SCAN+SOC single point with density of states (4 atoms, 864 k-points): 35 s on 16 vCPUs (AMD EPYC).", "Together these used 25 vCPU-minutes."]}}